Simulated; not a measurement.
{"title": "W dissolved in ZrB₂", "series": ["Guests in ZrB₂, between the sites", "Guests in ZrB₂, on the Zr site", "W in conducting borides, oxides and phosphides, between the sites", "W in conducting borides, oxides and phosphides, on a metal's site"], "method": "Plane-wave PAW DFT in our DFT code, in a neutral periodic cell of the ideal crystal, of fixed size, at 0 K, with no zero-point energy or spin–orbit coupling. The learned potential PET-OMat-S 1.0 proposed starting structures, and gives none of the values. r²SCAN relaxed them with quicker settings: a 2×2×2 k-mesh, a smearing of 0.2 eV, coarser grids, larger cores for a host's late metals, and plane waves that fade out around 390 eV. r²SCAN's energies are single points at those structures, on a 5×5×5 mesh (interpolated from a coarser one) with that cutoff at 390 eV and a search for lower electronic and magnetic states, and are extrapolated from a smearing of 0.1 eV to none. PBEsol, RPBE and optB86b-vdW gave single points on the coarse mesh, with spin only where r²SCAN has moments and with those structures stretched to each one's own lattice, and take r²SCAN's correction for the mesh.", "definitions": "A solution energy is that of putting one guest atom in the crystal, and is positive where that costs energy. The guest comes from body-centred cubic W. A removed host atom goes to a reservoir at either of two limits. Each is where the host meets that pure element (hexagonal close-packed Zr; α-rhombohedral B) or, if that comes first, where the other element's vacancies cost nothing. Each method has its own limits, which are named as in r²SCAN. These are outer bounds, which ignore antisites, the host's other compounds and any that the guest would form. A relaxation volume is by how much the defect would swell the crystal at a fixed shape (which the bulk modulus also assumes), from the cell's pressure. The strain energy is roughly what that swelling would take off the solution energy, and hasn't been taken off. A route's highest saddle includes the making of any vacancy, and so is its activation energy in equilibrium, along its easiest direction. Routes and sites that aren't listed aren't compared, and may be lower.", "known_errors": "These solution energies haven't been checked against measurements. Interstitials' barriers in compounds haven't been checked against measurements. In compounds, activation energies were on average 51% off the measured ones, and 9 of 10 were too high. That misses our mark for the values. In tests, a final mesh 1.6 times as dense moved 9 solution energies by 0.03 eV on average (0.9% of their size, and 0.06 eV at most). Cells of twice the size moved 15 solution energies by 0.05 eV on average (1.4% of their size, and 0.19 eV at most). VASP in our DFT code's place moved 9 solution energies by 0.01 eV on average (0.3% of their size, and 0.03 eV at most).", "doubts": ["Some of these results are doubtful; see the notes after them."], "host": {"name": "ZrB₂", "structure": "AlB₂ type", "space_group": "P6/mmm (191)", "r²SCAN lattice constants, Å": [3.168, 3.168, 3.551], "r²SCAN bulk modulus, GPa": 243, "supercell": "192 sites, at least 12.67 Å from their images", "formation energy, eV per atom": {"r²SCAN": -1.07, "PBEsol": -1.08, "RPBE": -1.0, "optB86b-vdW": -1.05}, "r²SCAN mean Bader charges, e": {"Zr": 1.65, "B": -0.83}, "r²SCAN chemical potentials, in eV from the pure elements'": {"Zr-rich": {"Zr": 0.0, "B": -1.6}, "B-rich": {"Zr": -3.2, "B": 0.0}}}, "sites": {"on the Zr site": {"solution energy, eV": {"against pure Zr": {"r²SCAN": 2.94, "PBEsol": 2.66, "RPBE": 2.64, "optB86b-vdW": 2.73}, "Zr-rich": {"r²SCAN": 2.94, "PBEsol": 2.66, "RPBE": 2.64, "optB86b-vdW": 2.73}, "B-rich": {"r²SCAN": -0.26, "PBEsol": -0.59, "RPBE": -0.34, "optB86b-vdW": -0.43}}, "agreement": "r²SCAN, PBEsol, RPBE and optB86b-vdW put its value against pure Zr from 2.64 to 2.94 eV, a spread of 10% of r²SCAN's value.", "in r²SCAN": {"guest's nearest atoms' distances, Å": {"B": [2.52, 2.52, 2.52, 2.52, 2.52, 2.52, 2.52, 2.52, 2.52, 2.52, 2.52, 2.52], "Zr": [3.15, 3.15, 3.15, 3.16, 3.16, 3.16]}, "guest's Bader charge, e": 0.97, "guest's Bader volume, Å³": 14.3, "guest's moment, μB": 0.0, "relaxation volume, Å³": -6.1, "those distances in the perfect crystal, Å": {"B": [2.55, 2.55, 2.55, 2.55, 2.55, 2.55, 2.55, 2.55, 2.55, 2.55, 2.55, 2.55], "Zr": [3.17, 3.17, 3.17, 3.17, 3.17, 3.17]}, "guest's distance from the site, Å": 0.0, "largest move of a host atom, Å": 0.03, "strain energy of the fixed cell, eV": 0.01, "atoms around the guest (x y z from it, Å)": "B 1.56 0.90 1.75; B 0.00 -1.81 1.75; B 0.00 1.81 1.75; B -1.56 -0.90 1.76; B 0.00 -1.81 -1.76; B -1.56 -0.90 -1.76; B 0.00 1.81 -1.76; B 1.56 0.90 -1.76; B 1.57 -0.90 1.76; B 1.57 -0.90 -1.76; B -1.57 0.90 -1.76; B -1.57 0.90 1.76; Zr 1.58 -2.73 0.00; Zr 3.15 0.00 0.00; Zr -3.15 0.00 0.00; Zr -1.58 2.73 0.00; Zr -1.58 -2.73 0.00; Zr 1.58 2.73 0.00"}}, "added, as an interstitial": {"solution energy, eV": {"r²SCAN": 12.65, "PBEsol": 12.79, "RPBE": 12.19, "optB86b-vdW": 12.44}, "agreement": "r²SCAN, PBEsol, RPBE and optB86b-vdW put it from 12.19 to 12.79 eV, a spread of 5% of r²SCAN's value.", "in r²SCAN": {"form": "The guest is on a site of B, 0.14 Å from its centre. Empty or shared site: B (1.7 Å from the guest). An atom of B (2.0 Å from the guest) lies off the sites, 1.51 Å from an atom of B. An atom of B (2.0 Å from the guest) lies off the sites, 1.51 Å from an atom of B.", "guest's nearest atoms' distances, Å": {"B": [2.01, 2.01, 2.12, 2.13]}, "guest's moment, μB": 0.0, "relaxation volume, Å³": 32.7, "atoms around the guest (x y z from it, Å)": "B 1.23 -1.59 0.00; B 1.99 -0.27 0.00; B -1.89 -0.97 0.00; B -0.10 2.12 0.00; Zr -0.19 -1.87 -1.90; Zr 1.52 1.10 -1.90; Zr -0.19 -1.87 1.90; Zr 1.52 1.10 1.90; Zr -1.74 1.01 -1.84; Zr -1.74 1.01 1.84; B -1.76 -2.75 0.00; B 1.51 2.90 0.00; B -3.32 0.04 0.00; B -1.70 2.86 0.00; B 1.47 -3.08 0.00; B 3.40 0.27 0.00", "strain energy of the fixed cell, eV": 0.41}}}, "compared": {"Zr-rich": {"lowest of these sites": {"r²SCAN": "Zr site", "PBEsol": "Zr site", "RPBE": "Zr site", "optB86b-vdW": "Zr site"}, "each route's highest saddle over the guest on its lowest site, eV": {"as an interstitial": {"r²SCAN": 12.02, "PBEsol": 12.28, "RPBE": 11.8, "optB86b-vdW": 11.95}, "by Zr vacancies": {"r²SCAN": 11.25, "PBEsol": 12.08, "RPBE": 10.94, "optB86b-vdW": 11.46}}, "lowest of these routes": {"r²SCAN": "by Zr vacancies", "PBEsol": "by Zr vacancies", "RPBE": "by Zr vacancies", "optB86b-vdW": "by Zr vacancies"}}, "B-rich": {"lowest of these sites": {"r²SCAN": "Zr site", "PBEsol": "Zr site", "RPBE": "Zr site", "optB86b-vdW": "Zr site"}, "each route's highest saddle over the guest on its lowest site, eV": {"as an interstitial": {"r²SCAN": 15.22, "PBEsol": 15.52, "RPBE": 14.79, "optB86b-vdW": 15.11}, "by Zr vacancies": {"r²SCAN": 8.05, "PBEsol": 8.84, "RPBE": 7.95, "optB86b-vdW": 8.3}}, "lowest of these routes": {"r²SCAN": "by Zr vacancies", "PBEsol": "by Zr vacancies", "RPBE": "by Zr vacancies", "optB86b-vdW": "by Zr vacancies"}}}, "notes_on_the_results": {"doubts": ["In r²SCAN the guest and a vacancy on the Zr sites still attract by 0.23 eV when 5.49 Å apart. If that comes from the cell's size, that site's solution, binding and activation energies are off by up to as much.", "The route as an interstitial has doubts, which its own record lists.", "The route by Zr vacancies has doubts, which its own record lists."]}, "run_times": ["r²SCAN relaxation of the perfect supercell, in our DFT code (192 atoms): 78 s on 16 vCPUs (AMD EPYC).", "r²SCAN single points at the full cutoff, on the fine mesh with a search for lower electronic states, and on the coarse mesh, in our DFT code, 9 runs (192 to 193 atoms): 601 to 1,754 s each on 16 vCPUs (AMD EPYC, AMD EPYC 9755, Intel Xeon).", "single points in PBEsol, RPBE, optB86b-vdW, in our DFT code, 3 runs (192 to 193 atoms): 224 to 2,006 s each on 8 vCPUs (AMD EPYC, Intel Xeon).", "relaxations of a reference crystal or molecule in each functional, in our DFT code, 8 runs (1 to 36 atoms): 4 to 49 s each on 8 vCPUs (AMD EPYC).", "a search for single sites' forms with the learned potential PET-OMat-S 1.0, which only proposes structures (192 atoms): 129 s on 4 vCPUs (AMD EPYC).", "r²SCAN relaxations of one site, in our DFT code (192 atoms): 242 s on 8 vCPUs (Intel Xeon).", "a search for forms and paths with the learned potential PET-OMat-S 1.0, which only proposes structures (193 atoms): 6,497 s on 8 vCPUs (AMD EPYC).", "a stretch of the search for the lowest path, which is many r²SCAN relaxations and elastic bands, in our DFT code, 10 runs (193 atoms): 6 to 4,982 s each on 16 vCPUs (AMD EPYC, AMD EPYC 9755, Intel Xeon).", "single points in HSE06, in our DFT code (193 atoms): 54 s on one H100."]}